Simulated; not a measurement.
{"formula": "CaY4Pt5", "space_group": "P4/mmm", "property": "optical response and colour of a metal", "method": {"name": "r²SCAN", "program": "dft", "known_error": "In our tests on 21 metals, its reflectance near 633 nm missed the measured one by 4 percentage points in the median, but by 19 to 28 in copper, TiN and AuAl₂, and in an earlier test by 38 in VN."}, "notes": ["The spectrum is that of independent particles, without local fields or spin–orbit coupling. The free electrons' damping isn't calculated, but taken as 0.1 eV. The transitions between bands are smeared by 0.1 eV, and their lifetimes, which would smooth peaks and dips, are left out.", "A reflectance is a flat surface's at normal incidence, and the colour is that of its mirror reflection in daylight. They and ε are means over polarisations. The film is free-standing and has that mean ε, and the sunlight is AM1.5G. The sphere is far smaller than the wavelength, and a value for a range is a mean over photon energy.", "The lowest plasmon is taken as the first energy at which ε₁ rises through zero with an ε₂ under 2, or under 5 if that zero is sharp. The strongest peak of energy loss can lie far higher. Over 8 eV ε₁ often grazes zero, so the plasmon can be many eV wide, and another zero could have counted. Its energy hasn't been tested against measurement."], "structure": {"cell": {"a": 3.479, "c": 17.479}, "sites": [["Ca", "1a", 0, 0, 0], ["Y", "2g", 0, 0, 0.2001], ["Y", "2g", 0, 0, 0.4005], ["Pt", "1d", 0.5, 0.5, 0.5], ["Pt", "2h", 0.5, 0.5, 0.1093], ["Pt", "2h", 0.5, 0.5, 0.3021]], "relaxed_in": "r²SCAN", "starting_structure": "a calculated one from the Alexandria database"}, "values": {"unscreened_plasma_energy_of_free_electrons_eV": 6.2, "least_unscreened_plasma_energy_over_polarisations_eV": 5.93, "polarisation_of_plasmon_and_onset": "none, as they are those of the mean ε", "lowest_plasmon_eV": 10.87, "interband_onset_eV": null, "reflectance_percent": {"450 nm": 38, "550 nm": 54, "633 nm": 58, "650 nm": 58}, "permittivity_at_633_nm": {"ε1": -6.2, "ε2": 12}, "interband_ε2": {"0.5 eV": 25, "0.75 eV": 7.5, "1 eV": 4.4, "1.25 eV": 7.1, "1.5 eV": 14, "2 eV": 11, "3 eV": 5.6, "5 eV": 11}, "plasmonic_quality_−ε1/ε2_at_633_nm": 0.5, "colour_CIELAB": {"L*": 78, "a*": -1, "b*": 17, "C*": 17}, "sunlight_absorbed_by_an_opaque_piece_percent": 38, "daylight_through_a_10_nm_film_percent": 41, "width_of_hyperbolic_range_eV": 0.0, "absorption_of_a_small_sphere_in_water_um2_per_um3": {"400 to 700 nm": 30, "700 to 1350 nm": 7.7}, "mean_interband_ε2_from_800_to_2500_nm": 9.2}, "ground_state": {"method": "r²SCAN", "program": "dft", "energy_above_hull_meV_per_atom": 52, "magnetic_order": "none"}, "notes_on_the_results": {"notes": ["The free electrons' plasma energy is 6.20 eV (6.3 across c and 5.9 along c). The mean ε₁ first rises through zero at 2.87 eV, but with an ε₂ of 5.7 that is too damped to count as a plasmon. The lowest zero that is sharp, or has little loss, is the plasmon at 10.87 eV.", "Up to 8 eV, the mean ε₂ of the transitions between bands has local peaks of 14 at 1.6 eV and 12 at 5.2 eV. It is already over 1 at 0.3 eV, the lowest energy that is looked at, so no onset is given. A clear window, in which it stays under 1 just above the plasmon, is looked for only where the plasmon lies under 5 eV.", "Between 0.5 and 5 eV, a small sphere of it in water absorbs with its most prominent peak at 2.76 eV, where its cross-section for each volume is 42 μm² per μm³ and ε is −1.2 + 6.0i for the polarisation that absorbs most. The sphere's plasmon needs ε₁ near −3.5 and a small ε₂.", "From 5.26 eV to 5.34 eV, ε₁ is negative for one polarisation and positive for another. But to count as hyperbolic it has to be larger in size than ε₂ in both, and no such range is 0.05 eV wide. Within that stretch it comes nearest at 5.29 eV, where ε is −0.55 + 12i across c and 0.57 + 12i along c."]}, "run_times": {"this_property": ["r²SCAN single point with independent-particle optics (10 atoms, 324 k-points, 162-point k-mesh for the optics, 187 bands, k·p interpolation between the k-points): 3.1 min on 4 vCPUs (Intel Xeon)."]}}